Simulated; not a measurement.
{"formula": "LiCa2SiN3", "space_group": "P2_1/c", "property": "large polarons", "method": {"name": "r²SCAN, by Fröhlich's model and Feynman's solution of it, from the band masses, the Born charges and the vibrations at Γ", "program": "dft", "known_error": "In our tests on six simple semiconductors and halides, the electrons' coupling lay within 20% of the value that follows from measurements in five (listed by Devreese, arXiv:cond-mat/0004497) and was half of it in CuCl (whose measured phonon we took from memory), and holes, edges of d or f bands and compounds of Pb, Bi or Po weren't tested."}, "notes": ["Masses are in electron masses, at the polar phonons' energy from each band edge, and α is the Fröhlich coupling. The model leaves out short-range forces, which can trap a carrier whatever its α.", "Here k is in the reciprocal vectors of the cell that is given.", "The remaining notes are on the crystal's structure and ground state.", "The gap in r²SCAN is typically 20 to 30% too narrow, by our tests."], "structure": {"cell": {"a": 6.214, "b": 5.935, "c": 9.608, "beta": 95.21}, "sites": [["Li", "4e", 0.1698, 0.1365, 0.0861], ["Ca", "4e", 0.0863, 0.6913, 0.169], ["Ca", "4e", 0.4457, 0.1313, 0.8413], ["Si", "4e", 0.3469, 0.5989, 0.9246], ["N", "4e", 0.2362, 0.0254, 0.275], ["N", "4e", 0.2382, 0.6374, 0.4512], ["N", "4e", 0.3562, 0.069, 0.5797]], "relaxed_in": "r²SCAN", "starting_structure": "a calculated one from the Materials Cloud three-dimensional crystals database, as copied in the data set Massive Atomic Diversity"}, "values": {"electron_frohlich_coupling": 2.88, "electron_polaron_binding_meV": 185, "electron_polaron_mass_m_e": 3.6, "hole_frohlich_coupling": null, "hole_polaron_binding_meV": null, "hole_polaron_mass_m_e": null, "mean_longitudinal_polar_phonon_meV": 62}, "ground_state": {"method": "r²SCAN", "program": "dft", "energy_above_hull_meV_per_atom": 49, "magnetic_order": "none"}, "notes_on_the_results": {"notes": ["ε∞ is 4.75 and ε₀ is 15.2, and 1/ε∞ − 1/ε₀, as a mean over directions, is 0.144. The longitudinal polar modes that screen most lie between 27 and 115 meV. One mean stands for them only roughly.", "Electrons, at a point near k = (0.31, 0, −0.31): the conductivity mass is 1.9, and α uses ⟨√m⟩² = 1.7. Summed over the polar modes, α is 2.88, and with a mean phonon of 62 meV the length √(ħ/2mω) is 6.1 Å. The polaron is bound by 185 meV, and its mass is 3.6. By direction and band, the masses run from about 1.1 to 3.6 or more, so one mass stands for them only roughly. At 0.30 Å⁻¹ from this edge the band is still within 0.03 eV of it, where even the heaviest fitted mass would put it 0.09 eV away. So the band is flatter along that way than the model takes it to be, or has another valley there, and these carriers' values are rough.", "Holes, at a point near k = (0, 0.35, 0): the conductivity mass is 3.8, and α uses ⟨√m⟩² = 4.5. Summed over the polar modes, α is 4.62, and with a mean phonon of 62 meV the length √(ħ/2mω) is 3.7 Å. The polaron is bound by 308 meV, and its mass is 18. With the band's anisotropy, the coupling adds to the polaron's mass, to first order, as α = 6.16 would in a round band. By direction and band, the masses run from about 2.0 to 17 or more, so one mass stands for them only roughly. The polaron's mass is unsure, since at so strong a coupling it rises steeply with any error in α, and the carrier may trap itself. Many carriers would lie further from the edge than the band was followed, so the conductivity mass and the polaron's mass are rough. None of these numbers for the holes counts as a value, since in some directions their band turns back short of the energy at which its mass is fitted, so that the fitted masses jump from one direction to the next, and since in r²SCAN another valley at a point near k = (0.18, 0, −0.32), or a flat stretch of the band, lies within 0.05 eV of their edge, and the model leaves that out.", "Each band within 0.12 eV of an edge is calculated out to 0.4 Å⁻¹ from it, and interpolated smoothly between the calculated directions. The conductivity mass is from the carriers' mean squared speed in those bands, by Boltzmann's weights. Their kT is set to two fifths of the phonons' energy, so that a parabolic band's current would be carried at that energy.", "For the coupling and the range of masses, a band is taken as a parabola in each direction, which understates α and the polaron's mass where it flattens further out. Where it doesn't reach the phonons' energy, the parabola is fitted where it comes nearest to that, and is rough. In the coupling, a split-off band counts by its Boltzmann factor at 300 K, or is left out if it's over 0.04 eV away and flat in some direction. A polaron's mass is the conductivity mass times the factor that Feynman's whole solution gives for the ellipsoid that best fits its band."]}, "run_times": {"this_property": ["r²SCAN DFPT Γ-point phonons, permittivity and Born charges with their ground state (28 atoms, 24 k-points, further k-points of its own for the field's response): 42 s on 16 vCPUs (AMD EPYC).", "r²SCAN single point with band energies, 2 runs (28 atoms, 24 k-points): 18 s (bands at 196 k-points) and 25 s (bands at 197 k-points) on 16 vCPUs (AMD EPYC).", "r²SCAN single point with band energies, 4 runs (28 atoms, 24 k-points): from 11 s (bands at 1 k-point) to 14 s (bands at 10 k-points) on 4 vCPUs (AMD EPYC), summing to 47 s.", "Together these used 26 vCPU-minutes."]}}